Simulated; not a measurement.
{"formula": "Ca3ZnAl", "space_group": "Cmcm", "property": "plasma frequency and Fermi velocity", "method": {"name": "r²SCAN", "program": "The DFT code and BoltzTraP2 26.3.1", "known_error": "In our tests on 28 metals, its plasma frequencies missed the measured ones by 13% in the median and were mostly too high, most of all in the magnets Fe and FeSn, at 1.7 and 2.6 times the measured."}, "notes": ["BoltzTraP2 interpolated the bands from 16891 irreducible k-points. The sums over the Fermi surface are at 300 K, without spin–orbit coupling. The plasma frequency is Drude's, unscreened. All electrons are taken to have one mean free path λ, which isn't calculated. Correlations that make electrons heavier are left out."], "structure": {"cell": {"a": 5.276, "b": 20.56, "c": 5.282}, "sites": [["Ca", "4c", 0, 0.0739, 0.25], ["Ca", "4c", 0, 0.2496, 0.25], ["Ca", "4c", 0, 0.425, 0.25], ["Zn", "4c", 0, 0.661, 0.25], ["Al", "4c", 0, 0.8396, 0.25]], "relaxed_in": "r²SCAN", "starting_structure": "a calculated one from the Alexandria database"}, "values": {"plasma_frequency_eV": 3.83, "rms_fermi_velocity_1e5_m_per_s": 5.0, "resistivity_times_mean_free_path_1e-16_ohm_m2": 18.0, "lowest_plasma_frequency_eV": 3.69, "highest_plasma_frequency_eV": 4.1, "resistivity_times_mean_free_path_along_best_axis_1e-16_ohm_m2": 16.0, "resistivity_times_mean_free_path_along_worst_axis_1e-16_ohm_m2": 19.5}, "ground_state": {"method": "r²SCAN", "program": "dft", "energy_above_hull_meV_per_atom": 41, "magnetic_order": "none"}, "notes_on_the_results": {"notes": ["The plasma frequency is 4.10 eV along b, 3.69 along c and 3.69 along a, with a root mean square of 3.83. On their own k-mesh, these sums have 0.64 states per eV and atom at the Fermi level.", "The resistivity times λ is 16.0 × 10⁻¹⁶ Ω m² along b, 18.9 along c and 19.5 along a, with a harmonic mean of 18.0."]}, "run_times": {"this_property": ["r²SCAN single point with band energies, 21 runs (10 atoms, 160 k-points): from 9 s (bands at 56 k-points) to 65 s (bands at 2,413 k-points) on 16 vCPUs (AMD EPYC), summing to 11 min.", "BoltzTraP2, band interpolation and Boltzmann transport, 5 runs (10 atoms): from 4 s (8 bands, 56 irreducible k-points) to 36 s (9 bands, 2,268 irreducible k-points) on 4 vCPUs (AMD EPYC), summing to 64 s.", "BoltzTraP2, band interpolation and Boltzmann transport, 2 runs (10 atoms, 9 bands): 2.5 min (6,084 irreducible k-points) and 20 min (16,891 irreducible k-points) on 32 vCPUs (AMD EPYC).", "Together these used 15 vCPU-hours."]}}